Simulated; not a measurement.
{"property": "adsorption energy", "adsorbate": "C2H4", "adsorbate_name": "ethylene", "adsorbate_formula": "C2H4", "surface": "bare Ta(110)", "series": ["Adsorption of C2H4 on the close-packed faces of bare metals, changing the metal"], "definition": "The energy of the slab with one adsorbate, less those of the relaxed clean slab and the free adsorbate, so that a negative one means binding. It has no zero-point, thermal or spin–orbit term.", "method": "Plane-wave PAW DFT, with a dipole correction and Gaussian smearing of 0.2 eV, extrapolated to none. r²SCAN+rVV10 relaxed the slabs at a cutoff of 570 eV with a shifted 3×3 mesh. rev-vdW-DF2, vdW-DF2 and RPBE each relaxed the lowest structure and its references again, with no search of its own (so a looser form may be lower in it) and with the slab scaled to its own lattice, at 510 eV (570 for vdW-DF2). The free adsorbate is in a box, at Γ with 0.01 eV of smearing. The DFT code's cutoffs are the middle of a smooth edge, and its single points have its search for lower electronic states. The slab's runs have no spin.", "slab": "The slab was cut from the bulk crystal, with 4 atomic layers. The lowest 2 are held at the bulk's places. Its cell has 64 Ta, and one adsorbate on one side, which is 0.81 per nm².", "search": "The learned potential PET-MAD with D3 and another learned potential proposed poses from 208 starts and 48 further moves. DFT took a few steps in 10 trials, and went on to relax 4. The search was for the whole molecule, and didn't look for its reactions, whose products may lie much lower. Starts were put in contact, so a barrier may lie between the gas and a structure here.", "known_errors": "Against 16 measured energies of NH₃ and small organic molecules on Cu, Ag, Au and Pt, r²SCAN+rVV10 failed our check. It missed them by 0.22 eV on average (31% of their mean), always binding too strongly, and changes between like cases by 0.22 eV (42%). The other methods' errors in the energies were 11% in rev-vdW-DF2, 34% in vdW-DF2 and 55% in RPBE (4 cases). Against the RPA on its own structures, on Cu, Ru, Mo and TiN, r²SCAN+rVV10 bound molecules more strongly by 0.42 eV on average (44%, in 38 cases), and atoms and radicals by 0.45 eV (12%, in 17). rev-vdW-DF2 did so by 21% and 13%. In 70 random cases, two searches that were at least as thorough as this one differed by over 0.05 eV in five (by up to 1.2 eV, or about 50%), and in a sixth only one of them found a minimum with the molecule whole. So a lower structure is missed in a few per cent or more. In 25 cases, 1.3 to 2 times the area moved the energy by 0.02 eV on average (1%), and 0.19 at most. On ten metallic faces two more held layers moved CO's and O's energies by 0.06 eV on average (2%), and by 0.13 at most.", "adsorption_energy_eV": {"r²SCAN+rVV10": -2.5, "rev-vdW-DF2": -2.06, "vdW-DF2": -1.0, "RPBE": -1.33}, "agreement": "The 4 functionals agree on the sign. They span 1.50 eV, or 60% of r²SCAN+rVV10's value.", "lower_product_from_another_start": {"about": "So in r²SCAN+rVV10 the whole adsorbate is at best metastable. The barrier to this wasn't calculated and may be high, and other products may lie lower.", "binding": "It is split into C2H2 (bonded to the surface's Ta) and 2 × H (bonded to the surface's Ta). Within the adsorbate 2 C–H bonds opened.", "energy_from_the_same_zero_eV": {"r²SCAN+rVV10": -4.65, "rev-vdW-DF2": -3.95, "vdW-DF2": -3.16, "RPBE": -3.23}}, "log10_of_the_desorption_rate_per_s": {"about": "Only an estimate, which takes the binding energy for the barrier. Its prefactor of 1e15 per second is assumed, and could be off by two or three powers of ten. Each 0.1 eV of error in the energy is about another, and r²SCAN+rVV10 mostly binds too strongly, so the true rate is probably higher, and may lie outside the range. A reaction may come first.", "150 °C": {"r²SCAN+rVV10": -15, "range_over_the_functionals": [-15, 3]}, "300 °C": {"r²SCAN+rVV10": -7, "range_over_the_functionals": [-7, 6]}}, "in_r²SCAN+rVV10": {"geometry": {"about": "A bond here is a distance within 0.4 Å of the sum of two covalent radii, or 0.3 Å with H.", "binding": "2 of its C are each bonded to 2 Ta of the surface; 2 of its H are each bonded to 1 Ta of the surface.", "bonds_to_the_surface": {"adsorbate C (which had bonds to 1 C and 2 H) to surface Ta": {"ang": [2.25, 2.26, 2.43, 2.43], "bond_index_ICOBI": [0.41, 0.41, 0.36, 0.36]}, "adsorbate H (which had bonds to 1 C) to surface Ta": {"ang": [2.11, 2.11], "bond_index_ICOBI": [0.08, 0.08]}}, "height_of_its_lowest_C_over_the_outermost_Ta_ang": 1.74, "its_most_changed_bonds_free_and_adsorbed_ang": {"C–C": [[1.325, 1.536]], "C–H": [[1.083, 1.139], [1.084, 1.14], [1.083, 1.096], [1.084, 1.096]]}, "largest_move_in_the_slab_but_for_H_ang": {"Ta": 0.07}, "shortest_distance_to_its_periodic_images_ang": 9.0}, "parts_of_the_energy_eV": {"straining_the_slab": 0.09, "straining_the_adsorbate": 3.1, "joining_the_two_in_those_shapes": -5.69}, "rVV10's_term_within_the_whole_eV": -0.31, "bader_charges_e": {"net_on_the_adsorbate's_atoms": -1.13, "at_its_closest_bonds_before_and_after": {"adsorbate C (which had bonds to 1 C and 2 H)": [-0.03, -0.59], "adsorbate H (which had bonds to 1 C)": [0.02, -0.03], "surface Ta": [-0.13, 0.26]}}, "dipole_of_the_free_adsorbate_debye": 0.0, "work_function_clean_and_covered_eV": [4.98, 4.55], "d_band_centre_of_the_clean_site_from_the_fermi_level_eV": {"Ta": 1.24}, "vibrations": {"about": "Harmonic and unscaled. The slab is fixed. Modes against the surface are rough, and those under 100 cm⁻¹ aren't listed.", "free_per_cm": [3224, 3194, 3133, 3119, 1683, 1470, 1380, 1245, 1078, 973, 967, 831], "adsorbed_per_cm": [3018, 3017, 2536, 2509, 1405, 1399, 1110, 1100, 978, 860, 847, 529, 511, 451, 408, 265, 243, 103], "change_of_zero_point_energy_on_adsorption_eV": -0.06}, "structure": {"about": "In Å, from the slab's nearest atom, with z along the outward normal.", "cell_ang": [[11.41, 0.0, 0.0], [-3.803, 10.757, 0.0], [0.0, 0.0, 28.0]], "adsorbate": ["C 0.24 1.49 1.69", "C 1.75 1.23 1.69", "H -0.29 0.53 2.02", "H -0.12 2.21 2.43", "H 2.28 2.18 2.03", "H 2.10 0.50 2.43"], "nearest_atoms_of_the_slab": ["Ta 0.00 0.00 0.00", "Ta 1.97 2.71 0.00", "Ta -0.92 2.75 -0.03", "Ta 2.90 -0.04 -0.03", "Ta 4.83 2.68 -0.08", "Ta -2.85 0.03 -0.08", "Ta 0.99 1.35 -2.27", "Ta 1.02 -2.67 -0.07", "Ta 0.95 5.38 -0.07", "Ta 3.81 5.37 -0.07"]}}, "as_the_other_functionals_relaxed_it": {"rev-vdW-DF2": {"lattice_longer_by_percent": 0.2, "bond_from_its_C_to_Ta_ang": 2.27}, "vdW-DF2": {"lattice_longer_by_percent": 2.7, "bond_from_its_C_to_Ta_ang": 2.33}, "RPBE": {"lattice_longer_by_percent": 1.4, "bond_from_its_C_to_Ta_ang": 2.29}}, "orbital_levels_from_the_vacuum_eV": {"about": "An empty level within 1.2 eV of the vacuum is left out.", "r²SCAN+rVV10": {"free_adsorbate": {"highest_filled": -6.95}}}, "runs_below": "They are those on the slab with its adsorbate, and any that ran out of memory. The references' had like inputs, and are left out with their warnings. The first steps were stopped after six on purpose, which the DFT code can call a failure.", "run_times": ["relaxations with a learned potential, and not DFT (70 atoms): 25 s on one shared H100.", "search for poses with the learned potential PET-MAD-S 1.6.0 and D3 (70 atoms): 621 s on 16 vCPUs (AMD EPYC).", "run in the DFT code that needed more memory, 17 runs: 179 to 2,287 s each on 8 vCPUs (AMD EPYC, Intel Xeon).", "r²SCAN+rVV10 first steps from several poses in the DFT code, 3 runs (70 atoms): 1,029 to 4,339 s each on 16 vCPUs (Intel Xeon).", "r²SCAN+rVV10 relaxation, 3 runs (70 atoms): 722 to 1,149 s each on 16 vCPUs (AMD EPYC, Intel Xeon).", "r²SCAN+rVV10 forces at displaced structures, for vibrations, in the DFT code (70 atoms): 6,999 s on 16 vCPUs (Intel Xeon).", "r²SCAN+rVV10 single point, 2 runs (70 atoms): 571 to 3,325 s each on 16 vCPUs (Intel Xeon).", "rev-vdW-DF2 relaxation, 2 runs (70 atoms): 283 to 413 s each on 16 vCPUs (Intel Xeon).", "rev-vdW-DF2 single point, 2 runs (70 atoms): 151 to 152 s each on 16 vCPUs (AMD EPYC, Intel Xeon).", "vdW-DF2 relaxation, 2 runs (70 atoms): 419 to 724 s each on 16 vCPUs (Intel Xeon).", "vdW-DF2 single point, 2 runs (70 atoms): 145 to 227 s each on 16 vCPUs (Intel Xeon).", "RPBE relaxation, 2 runs (70 atoms): 465 to 523 s each on 16 vCPUs (Intel Xeon).", "RPBE single point, 2 runs (70 atoms): 129 to 545 s each on 16 vCPUs (AMD EPYC, Intel Xeon)."]}